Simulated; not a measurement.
{"formula": "SrPaNbO6", "space_group": "P-31c", "property": "orbital make-up of the electronic states", "method": {"name": "r²SCAN, with Löwdin's projections of the states", "program": "our DFT code", "known_error": "In our tests on 61 crystals, our DFT code and VASP agreed within 0.05 eV on a centre and 1 point on a share nine times in ten, but another choice of orbitals often changes a share by 10 to 60% of itself, and typically moves a centre by 0.1 eV, or by 0.3 for an early metal's d and 0.7 for a metal's p."}, "notes": ["Our DFT code projects the states on free atoms' orbitals, made orthogonal by Löwdin's method, and our own script averages over energy, so counts and shares are approximate.", "A shell's centre is the mean energy of the middle 80% of its filled states, over all its element's atoms, and its marks are the means around their 10% and 90% points. Its count includes its share of the bonds, so a formally empty shell has one too.", "What a shell has below the lowest energy that is counted, as in the 2s bands of N, O and F, is left out, so its count can be short.", "Energies are from the valence-band top, and states are counted down to −12 eV. A shell may have gaps between its marks, so its centre is a mean and needn't be a level. Weight in a distant band can pull a mark far out, and the centre too.", "In reality the 5f states of Pa are much changed by spin–orbit coupling and by correlation, which are left out, so their figures are only a rough guide.", "The shares of the highest filled and the lowest empty state are means over any states that are degenerate with them. Those within 0.3 eV can differ, since a flatter band nearby can outweigh that state.", "The rest of the states lies in shells that aren't named, such as most elements' outer s, or in no orbital, as between the atoms. Most metals' empty p shells aren't projected on, so their neighbours' counts and shares take in part of that weight.", "The empty d shell of Sr is projected on for the shares, and not for the counts.", "The d shells of Sr and Pa are wide enough to take in part of the neighbours' states, so their weight in the filled states can be too high.", "The remaining notes are on the crystal's structure and ground state.", "Few compounds of Pa have been made, so a missing competing phase is likelier than usual.", "Where empty 5f levels set the gap, that in r²SCAN can be far narrower than a hybrid functional's, and we haven't tested it against measurement.", "With spin–orbit coupling a gap in r²SCAN is usually too narrow, so it needn't be nearer the real one than the gap without."], "structure": {"cell": {"a": 5.652, "c": 10.201}, "sites": [["Sr", "2b", 0, 0, 0], ["Pa", "2c", "1/3", "2/3", 0.25], ["Nb", "2d", "2/3", "1/3", 0.25], ["O", "12i", 0.023, 0.3839, 0.6443]], "relaxed_in": "r²SCAN", "starting_structure": "a calculated one from the Alexandria database"}, "values": {"filled_shells": {"Pa 6d": {"electrons_per_atom": 1.6, "centre_eV": -2.95, "lower_mark_eV": -3.9, "upper_mark_eV": -1.3}, "Pa 5f": {"electrons_per_atom": 1.5, "centre_eV": -1.44, "lower_mark_eV": -3.0, "upper_mark_eV": -0.4}, "Nb 4d": {"electrons_per_atom": 2.5, "centre_eV": -3.27, "lower_mark_eV": -3.9, "upper_mark_eV": -1.7}, "O 2p": {"electrons_per_atom": 4.8, "centre_eV": -1.84, "lower_mark_eV": -3.6, "upper_mark_eV": -0.4}}, "shares_within_0.3_eV_of_the_valence_band_top_percent": {"O 2p": 88, "Pa 5f": 4, "Nb 4d": 1, "Sr 4d": 1, "the rest": 6}, "shares_within_0.3_eV_of_the_conduction_band_bottom_percent": {"Pa 5f": 61, "Nb 4d": 27, "O 2p": 8, "Pa 6d": 2, "Sr 4d": 1, "the rest": 2}, "shares_of_the_highest_filled_state_percent": {"O 2p": 86, "Pa 5f": 4, "Sr 4d": 2, "Nb 4d": 1, "the rest": 7}, "shares_of_the_lowest_empty_state_percent": {"Nb 4d": 45, "Pa 5f": 41, "O 2p": 8, "Pa 6d": 4, "Sr 4d": 1, "the rest": 1}}, "ground_state": {"method": "r²SCAN", "program": "our DFT code", "energy_above_hull_meV_per_atom": 99, "magnetic_order": "none"}, "run_times": {"this_property": ["Our DFT code, r²SCAN single point with density of states, 2 runs (18 atoms, 75 k-points, 864-point k-mesh for the density of states): 25 to 38 s each on 16 vCPUs (Intel Xeon).", "Of these, the runs added for the analysis of the shells (methods run: r²SCAN) used 6.7 vCPU-minutes.", "Of these, the runs added for the analysis of the band edges (methods run: r²SCAN) used 10 vCPU-minutes.", "A calculation may also rest on runs that weren't added for it."]}}